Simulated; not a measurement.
{"formula": "Sn7TeBr12", "space_group": "R-3", "property": "electric field gradients and quadrupole couplings", "method": {"name": "r²SCAN+rVV10", "program": "dft", "known_error": "In our tests on 74 crystals, 83 quadrupole couplings of various elements lay typically 10% from the measured ones, and within 25% four times in five, though small ones can be far off."}, "notes": ["The gradients are for atoms at rest. Vzz is the tensor's principal value of largest size. A coupling is the size of eQVzz/h, for the isotope's tabulated quadrupole moment Q (Stone, IAEA, INDC(NDS)-0833, 2021). A site's number counts its element's sites in the structure's order.", "Spin–orbit coupling is left out, which can move the gradients at and beside Sn and Te. In our tests it moved some heavy elements' by next to nothing, and Bi's in Bi₂Se₃ by over half.", "The remaining notes are on the crystal's structure and ground state.", "The gap of a halide in r²SCAN+rVV10 is typically 25 to 35% too narrow, by our tests.", "With spin–orbit coupling a gap in r²SCAN+rVV10 is usually too narrow, so it needn't be nearer the real one than the gap without."], "caution": "Some of these results are doubtful; see the notes after them.", "values": {"sites": {"Sn1": {"Vzz_1e21_V_per_m2": -0.51, "asymmetry": 0.0}, "Sn2": {"Vzz_1e21_V_per_m2": -4.07, "asymmetry": 0.37}, "Te": {"Vzz_1e21_V_per_m2": 2.91, "asymmetry": 0.0}, "Br1": {"Vzz_1e21_V_per_m2": -6.62, "asymmetry": 0.97, "Vzz_axis": "at 87° to its shortest bond (to Sn)", "isotope": "79Br", "quadrupole_coupling_size_MHz": 49.4, "highest_NQR_line_MHz": 28.3}, "Br2": {"Vzz_1e21_V_per_m2": -22.0, "asymmetry": 0.27, "Vzz_axis": "at 89° to its shortest bond (to Sn)", "isotope": "79Br", "quadrupole_coupling_size_MHz": 164, "highest_NQR_line_MHz": 83.1}}}, "structure": {"cell": {"a": 15.578, "c": 10.427}, "sites": [["Sn", "3a", 0, 0, 0], ["Sn", "18f", 0.0531, 0.1843, 0.3247], ["Te", "3b", 0, 0, 0.5], ["Br", "18f", 0.0376, 0.173, 0.8364], ["Br", "18f", 0.0401, 0.5952, 0.1504]], "relaxed_in": "r²SCAN+rVV10", "starting_structure": "a calculated one from the Alexandria database"}, "ground_state": {"method": "r²SCAN+rVV10", "program": "dft", "energy_above_hull_meV_per_atom": 63, "magnetic_order": "none"}, "notes_on_the_results": {"notes": ["By Löwdin's projections, Br1's p orbital along the axis of Vzz holds 1.82 electrons, and the two across it 1.76 each on average; Br2's p orbital along the axis of Vzz holds 1.94 electrons, and the two across it 1.70 each on average. These counts move charge from anions to cations, so they compare only between sites with like neighbours, and to about 0.03 electron. In our tests such counts followed large changes of a gradient, but not always those of about 10%.", "Where the asymmetry is near 1, Vzz's sign and axis say little."]}, "run_times": {"this_property": ["r²SCAN+rVV10 single point with electric field gradients (20 atoms, 4×4×4 k-mesh): 6 s on 16 vCPUs (AMD EPYC).", "r²SCAN+rVV10 single point (20 atoms, 4×4×4 k-mesh): 10 s on 16 vCPUs (AMD EPYC).", "Together these used 4.3 vCPU-minutes."]}}